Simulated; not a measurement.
{"formula": "AgMgF3", "space_group": "Pnma", "property": "electronic permittivity and Born charges", "method": {"name": "HSE06 perturbation theory, with the ions held, on the structure from r²SCAN", "program": "dft", "known_error": "In our tests of HSE06 on 19 crystals without moments, the electronic permittivity was typically 2% from the measured one, and at worst 35% too low."}, "notes": ["The indices and the reflectance, at normal incidence, hold well below the gap and above the vibrations, and the polarisability is by Clausius and Mossotti's relation. A single permittivity is a mean over directions, and the single index and the reflectance follow from the mean electronic permittivity. The principal indices are listed lowest first, and the birefringence is their spread.", "Tensors have x along a and y in the plane of a and b, and a Born tensor is that of the atom at its site's listed position, with a row for each direction of the field. An element's sites are numbered in the structure's order.", "The structure's stability wasn't tested in HSE06.", "The remaining notes are on the crystal's structure and ground state.", "r²SCAN puts Cu's and Ag's filled d levels too high, so such a compound's gap is typically 1 to 2 eV too narrow, and can close."], "structure": {"cell": {"a": 5.539, "b": 7.773, "c": 5.53}, "sites": [["Ag", "4c", 0.015, 0.25, 0.5044], ["Mg", "4a", 0, 0, 0], ["F", "4c", 0.4925, 0.25, 0.4299], ["F", "8d", 0.2307, 0.5364, 0.2694]], "relaxed_in": "r²SCAN", "starting_structure": "a calculated one from the Alexandria database"}, "values": {"electronic_permittivity": 2.45, "refractive_index": 1.56, "principal_refractive_indices": [1.563, 1.565, 1.567], "birefringence": 0.004, "reflectance_below_the_gap": 0.048, "electronic_polarisability_Å3_per_formula_unit": 4.63, "electronic_permittivity_tensor": [[2.45, 0, 0], [0, 2.44, 0], [0, 0, 2.46]], "born_charges_e": [{"site": "Ag", "mean": 1.4, "tensor": [[1.39, 0, -0.03], [0, 1.36, 0], [-0.05, 0, 1.46]]}, {"site": "Mg", "mean": 2.09, "tensor": [[2.08, -0.02, -0.02], [-0.01, 2.1, -0.06], [0, 0.03, 2.09]]}, {"site": "F1", "mean": -1.16, "tensor": [[-1.1, 0, 0.04], [0, -1.18, 0], [0.03, 0, -1.19]]}, {"site": "F2", "mean": -1.17, "tensor": [[-1.19, 0.01, 0], [0.01, -1.14, 0.01], [-0.01, 0.01, -1.18]]}]}, "ground_state": {"method": "r²SCAN", "program": "dft", "energy_above_hull_meV_per_atom": 0, "magnetic_order": "none"}, "run_times": {"this_property": ["HSE06 single point (20 atoms, 24 k-points): 21 s on 16 vCPUs (Intel Xeon).", "HSE06 DFPT permittivity and Born charges with their ground state (20 atoms, 24 k-points, further k-points of its own for the field's response): 2.3 min on 16 vCPUs (Intel Xeon).", "Together these used 42 vCPU-minutes."]}}